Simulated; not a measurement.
{"formula": "MoO3", "space_group": "P2_1/c", "property": "Seebeck coefficient against doping and temperature", "of": {"carriers": "electrons"}, "method": {"name": "Boltzmann equation at a constant relaxation time, on r²SCAN's bands with spin–orbit coupling", "program": "The DFT code and BoltzTraP2 26.3.1"}, "notes": ["BoltzTraP2 interpolated the bands from 587 k-points that symmetry leaves distinct, and misses further points near the edges by about 1 meV.", "Each mass is that of one parabolic band with as many electrons and the same conductivity or Seebeck coefficient.", "The values without an axis are for grains of all orientations side by side. In so low a symmetry the axes are the conductivity's principal ones, which are found anew at each doping and temperature.", "While one sign of carrier conducts, the coefficient depends on how the relaxation time changes with energy, and not on its length. The second set of values has scattering in proportion to the density of states, which in doped crystals missed measurements by more, nearly always falling short, and sometimes had the wrong sign.", "The highest power factor is sought among the dopings of 10¹⁷ to 10²¹ per cm³ that give the coefficient the carriers' own sign, and leave the Fermi level within 0.5 eV of the gap.", "Doping only moves the Fermi level in the static crystal's bands, which is crude at 10²¹ per cm³. Phonon drag and polarons are left out, and whether the crystal can be so doped or so heated isn't calculated.", "The remaining notes are on the crystal's structure and ground state.", "A crystal with this formula and space group has been made, but this one began from another, predicted structure, and needn't have the same arrangement of atoms.", "The gap in r²SCAN is typically 20 to 30% too narrow, by our tests."], "caution": "Some of these results are doubtful; see the notes after them.", "values": {"net_doping_per_cm3": [1e+18, 1e+19, 1e+20, 1e+21], "seebeck_coefficient_microvolt_per_K": {"300 K": [-618, -421, -233, -63], "600 K": [-695, -497, -300, -112], "900 K": [-734, -536, -338, -144]}, "seebeck_coefficient_with_scattering_by_density_of_states_microvolt_per_K": {"300 K": [-491, -300, -156, -54], "600 K": [-641, -444, -258, -97], "900 K": [-700, -502, -307, -126]}, "seebeck_coefficient_by_axis_microvolt_per_K": {"best conducting": {"300 K": [-615, -419, -231, -63], "600 K": [-694, -496, -299, -111], "900 K": [-734, -535, -337, -144]}, "second": {"300 K": [-624, -428, -237, -64], "600 K": [-698, -500, -302, -112], "900 K": [-735, -537, -339, -144]}, "third": {"300 K": [-621, -424, -236, -64], "600 K": [-697, -498, -301, -112], "900 K": [-734, -536, -338, -144]}}, "conductivity_over_relaxation_time_1e18_per_ohm_m_s": {"300 K": [0.041, 0.41, 4.1, 39], "600 K": [0.039, 0.39, 3.9, 37], "900 K": [0.038, 0.38, 3.8, 36]}, "conductivity_over_relaxation_time_by_axis_1e18_per_ohm_m_s": {"best conducting": {"300 K": [0.085, 0.85, 8.4, 78], "600 K": [0.08, 0.8, 8.0, 75], "900 K": [0.077, 0.76, 7.6, 73]}, "second": {"300 K": [0.02, 0.2, 2.0, 19], "600 K": [0.02, 0.2, 1.9, 19], "900 K": [0.019, 0.19, 1.9, 18]}, "third": {"300 K": [0.019, 0.19, 1.9, 18], "600 K": [0.019, 0.19, 1.9, 18], "900 K": [0.018, 0.18, 1.8, 17]}}, "fermi_level_above_the_conduction_band_bottom_eV": {"300 K": [-0.1, -0.04, 0.03, 0.15], "600 K": [-0.28, -0.16, -0.03, 0.14], "900 K": [-0.47, -0.29, -0.1, 0.12]}, "conductivity_mass_in_electron_masses": {"300 K": [0.68, 0.68, 0.69, 0.73], "600 K": [0.71, 0.71, 0.72, 0.75], "900 K": [0.75, 0.75, 0.75, 0.78]}, "seebeck_mass_in_electron_masses": {"300 K": [2.6, 2.6, 2.7, 2.2], "600 K": [2.4, 2.4, 2.4, 2.1], "900 K": [2.1, 2.1, 2.1, 1.9]}, "highest_power_factor_over_relaxation_time_1e10_W_per_m_K2_s": {"300 K": 26, "600 K": 53, "900 K": 77}, "doping_at_that_power_factor_per_cm3": {"300 K": 3e+20, "600 K": 5e+20, "900 K": 7e+20}, "seebeck_coefficient_at_that_power_factor_microvolt_per_K": {"300 K": -157, "600 K": -165, "900 K": -169}, "gap_of_these_bands_eV": 2.13}, "structure": {"cell": {"a": 5.53, "b": 5.484, "c": 7.183, "beta": 91.26}, "sites": [["Mo", "4e", 0.2437, 0.1665, 0.2411], ["O", "4e", 0.0238, 0.505, 0.2846], ["O", "4e", 0.2537, 0.1884, 0.5033], ["O", "4e", 0.4597, 0.5574, 0.7151]], "relaxed_in": "r²SCAN", "starting_structure": "a guess, made by putting other elements into another crystal's structure, and relaxing or resizing it with learned potentials"}, "ground_state": {"method": "r²SCAN", "program": "dft", "energy_above_hull_meV_per_atom": 0, "magnetic_order": "none"}, "notes_on_the_results": {"notes": ["The bands have a gap of 2.13 eV, against a gap of 2.15 eV without spin–orbit coupling.", "Within 0.3 eV of their bottom, the conduction bands have minima at Γ (one valley), at the zone-boundary point k = (0.5, 0.5, 0) (one valley, 0.05 eV higher) and at Γ (one valley, 0.13 eV higher). Here k is in the reciprocal axes of the conventional cell. Valleys with a barrier of under 15 meV between them count as one."], "on_the_method": {"known_error": "In our only tests with gaps over 1 eV in r²SCAN, on three oxides and TiCoSb, whose gaps reach 2.2 eV, it fell short of all 14 measured coefficients, typically by a third."}}, "run_times": {"this_property": ["r²SCAN+SOC single point with band energies, 4 runs (16 atoms, 48 k-points): from 23 s (bands at 63 k-points) to 50 s (bands at 266 k-points) on 16 vCPUs (AMD EPYC), summing to 2.3 min.", "BoltzTraP2, band interpolation and Boltzmann transport (16 atoms, 16 bands, 587 irreducible k-points): 8 s on 4 vCPUs (AMD EPYC).", "BoltzTraP2, band interpolation and search for valleys (16 atoms, 16 bands, 587 irreducible k-points): 5 s on 4 vCPUs (AMD EPYC).", "Together these used 37 vCPU-minutes."]}}